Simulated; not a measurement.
{"guest": "Sb", "face": "TiSi(210)", "about": "Sb in place of Ti, from the face inwards. That bears on whether it gathers at the face of a growing film of TiSi, or is buried in it. The face was cut from the crystal with a = 6.52, b = 3.63, c = 4.99 Å, with Si and Ti outermost.", "method": "Plane-wave PAW DFT in VASP 6.6.1, with its usual datasets at 450 eV. rev-vdW-DF2 made the structures, from the proposals of the learned potential PET-MAD. RPBE, BEEF-vdW and r²SCAN+rVV10 are single points on those, with all lengths scaled to each one's own lattice. The face is an ideal one, in a small cell with no other defect, and energies are electronic unless they say otherwise. The slab is Ti40Si40, 10.6 Å thick with its lowest 24 atoms held, in a cell of 0.97 nm² by 24 Å. Its k-mesh is 2×2 shifted for structures and 3×4 shifted for energies, which are extrapolated from a Gaussian smearing of 0.2 eV, and have a dipole correction. The slab's runs have no spin, and each state was tested for a magnet from one start in rev-vdW-DF2. Against rev-vdW-DF2's, lengths are +1.0% in RPBE, +0.1% in BEEF-vdW, -0.2% in r²SCAN+rVV10. The guest is counted from SbH3 less 3/2 H2, in the gas, and the atom that it replaces from solid Ti, which needn't be in equilibrium with this compound.", "search": "One Ti atom was replaced in each of 4 of its planes. At each site, PET-MAD relaxed 32 starts up to 1.5 Å off the site, and DFT the lowest one or two that stayed within 2.4 Å of it and left the other atoms on theirs. Any structure in which whole planes of the film had slid was set aside, even if lower, since these values are for the unfaulted film. The guest may be lower between the atoms, on top of the face, or where a neighbour has filled the site, none of which is sought here, and nor is any barrier.", "known_errors": ["Our check against measurements, mostly quoted ones, had only lone atoms in pure metals, with no halogen and only two on a lattice site. It added the interstitials' zero-point energies. For the deepest H's energy against the enthalpy of solution in the bulk, in 14 cases (H), rev-vdW-DF2 was off by a mean 0.11 eV (24% of their mean size), and by 21% in the changes between them, which met our mark. The first figure is 42% in RPBE, 52% in BEEF-vdW and 23% in r²SCAN+rVV10. For the face's state against the deepest, beside the enthalpy of segregation, in 15 cases (C, S, Si and H), rev-vdW-DF2 was off by a mean 0.29 eV (23% of their mean size), and by 56% in the changes between them, which missed our mark. The first figure is 25% in RPBE, 25% in BEEF-vdW and 30% in r²SCAN+rVV10. Those on a lattice site were off by 0.70 eV (50%) and 0.75 eV (79%), against measurements that we had marked beforehand as weak.", "In random samples, the differences between a case's states and tops moved by a mean 0.01 eV (1% of their mean size) and at most 0.10 eV, in 174 cases, with two more k-points each way in rev-vdW-DF2. Lone atoms' formation energies then moved by a mean 0.01 eV (1% of their mean size) and at most 0.14 eV, in 171 cases. The Bader charges' grid wasn't tested.", "Our DFT code, a second code with its own datasets, differed on the energies between states and tops by a mean 0.02 eV (1% of their mean size) and at most 0.14 eV, in 122 cases, and in r²SCAN+rVV10 by a mean 0.02 eV (1% of their mean size) and at most 0.15 eV, in 122 cases. It didn't repeat the formation energies.", "On lattice sites, a larger slab moved those differences in rev-vdW-DF2 by a mean 0.11 eV (13% of their mean size) and at most 0.53 eV, in 18 cases, and the formation energies by a mean 0.09 eV (5% of their mean size) and at most 0.59 eV, in 20 cases.", "Between the atoms, a larger slab moved those differences in rev-vdW-DF2 by a mean 0.08 eV (4% of their mean size) and at most 0.37 eV, in 9 cases, and the formation energies by a mean 0.05 eV (4% of their mean size) and at most 0.20 eV, in 9 cases.", "With three times the starts, on the same potential, 1 of 119 states and 1 of 15 tops were new or over 0.05 eV lower."], "sites": [{"site_under_the_outermost_atoms_Å": 0.4, "the_guest_lies": "beside or over the vacancy, rather than in it", "formation_energy_eV": {"rev-vdW-DF2": 0.48, "RPBE": 0.98, "BEEF-vdW": 0.64, "r²SCAN+rVV10": 0.8, "range": "0.50 eV, 69% of their mean size", "signs": "agree"}, "energy_over_that_at_5.1_Å_eV": {"rev-vdW-DF2": -2.99, "RPBE": -2.85, "BEEF-vdW": -3.03, "r²SCAN+rVV10": -3.23, "range": "0.38 eV, 13% of their mean size", "signs": "agree"}, "in_rev-vdW-DF2": {"move_off_the_site_Å": 2.13, "height_over_the_clean_face's_outermost_atoms_Å": 1.25, "nearest_neighbours_Å": {"Si": [2.63, 2.7], "Ti": [2.8]}, "bader_charge_e": -0.09, "largest_move_of_a_film_atom_Å": 0.24, "it_and_its_neighbours_Å": "Sb 0.00 0.00 1.25; Si 2.22 -0.38 -0.12; Si -1.67 0.52 -0.80; Ti 0.59 1.79 -0.82"}}, {"site_under_the_outermost_atoms_Å": 0.8, "the_guest_lies": "beside or over the vacancy, rather than in it", "formation_energy_eV": {"rev-vdW-DF2": 0.74, "RPBE": 1.23, "BEEF-vdW": 0.95, "r²SCAN+rVV10": 1.09, "range": "0.49 eV, 49% of their mean size", "signs": "agree"}, "energy_over_that_at_5.1_Å_eV": {"rev-vdW-DF2": -2.73, "RPBE": -2.6, "BEEF-vdW": -2.72, "r²SCAN+rVV10": -2.94, "range": "0.34 eV, 12% of their mean size", "signs": "agree"}, "in_rev-vdW-DF2": {"move_off_the_site_Å": 1.74, "height_over_the_clean_face's_outermost_atoms_Å": 0.89, "nearest_neighbours_Å": {"Si": [2.73, 2.96, 2.99, 3.06]}, "bader_charge_e": -0.04, "largest_move_of_a_film_atom_Å": 0.19, "it_and_its_neighbours_Å": "Sb 0.00 0.00 0.89; Si -0.62 2.49 -0.02; Si 1.79 -2.18 0.01; Si -2.22 -1.14 -0.75; Si 2.55 -0.04 -0.79"}}, {"site_under_the_outermost_atoms_Å": 3.1, "the_guest_lies": "in the site", "formation_energy_eV": {"rev-vdW-DF2": 2.64, "RPBE": 3.11, "BEEF-vdW": 2.93, "r²SCAN+rVV10": 3.18, "range": "0.54 eV, 18% of their mean size", "signs": "agree"}, "energy_over_that_at_5.1_Å_eV": {"rev-vdW-DF2": -0.83, "RPBE": -0.72, "BEEF-vdW": -0.74, "r²SCAN+rVV10": -0.85, "range": "0.13 eV, 17% of their mean size", "signs": "agree"}, "in_rev-vdW-DF2": {"move_off_the_site_Å": 0.7, "height_over_the_clean_face's_outermost_atoms_Å": -2.46, "nearest_neighbours_Å": {"Si": [2.68, 2.72, 2.77, 2.86, 2.88, 3.22, 3.23], "Ti": [2.71, 2.98, 3.08, 3.12, 3.16, 3.22]}, "bader_charge_e": -0.24, "largest_move_of_a_film_atom_Å": 0.84, "it_and_its_neighbours_Å": "Sb 0.00 0.00 -2.46; Si -0.54 2.63 -2.38; Ti -0.30 1.35 -0.14; Si -2.18 -1.32 -3.40; Si 1.88 -2.04 -2.57; Si 0.40 -1.09 0.15; Si 2.73 0.04 -3.38; Ti -2.21 -1.13 -0.82; Ti -2.77 1.32 -2.64; Ti 2.63 -0.03 -0.79; Ti -0.51 -3.11 -2.68; Ti 2.09 2.44 -2.61; Si -1.95 0.47 -4.99; Si 0.30 -0.06 -5.67"}}, {"site_under_the_outermost_atoms_Å": 5.1, "the_guest_lies": "in the site", "formation_energy_eV": {"rev-vdW-DF2": 3.47, "RPBE": 3.83, "BEEF-vdW": 3.67, "r²SCAN+rVV10": 4.03, "range": "0.56 eV, 15% of their mean size", "signs": "agree"}, "in_rev-vdW-DF2": {"move_off_the_site_Å": 0.31, "height_over_the_clean_face's_outermost_atoms_Å": -5.2, "nearest_neighbours_Å": {"Si": [2.53, 2.69, 2.72, 2.8, 2.8, 2.93, 2.96], "Ti": [2.99, 3.02]}, "bader_charge_e": 0.04, "largest_move_of_a_film_atom_Å": 0.27, "it_and_its_neighbours_Å": "Sb 0.00 0.00 -5.20; Si -1.55 1.91 -5.80; Si -1.38 -2.30 -4.94; Si 1.12 -1.03 -7.45; Si 0.15 -0.22 -2.42; Si 2.62 0.94 -4.90; Si 1.09 1.88 -3.23; Si 0.88 -2.77 -5.76; Ti -2.94 -0.33 -5.60; Ti -0.52 0.89 -8.04"}}], "run_times": ["rev-vdW-DF2 single points on a crystal at several volumes in VASP, 2 runs (2 to 8 atoms): 539 to 549 s each on 16 vCPUs (AMD EPYC, Intel Xeon).", "RPBE single points on a crystal at several volumes in VASP, 2 runs (2 to 8 atoms): 63 to 211 s each on 16 vCPUs (AMD EPYC, Intel Xeon).", "BEEF-vdW single points on a crystal at several volumes in VASP, 2 runs (2 to 8 atoms): 542 to 566 s each on 16 vCPUs (AMD EPYC, Intel Xeon).", "r²SCAN+rVV10 single points on a crystal at several volumes in VASP, 2 runs (2 to 8 atoms): 160 to 863 s each on 16 vCPUs (AMD EPYC).", "a search with the learned potential PET-MAD, 5 runs (80 atoms): 70 to 115 s each on 16 vCPUs (AMD EPYC, Intel Xeon).", "rev-vdW-DF2 relaxation of a slab in VASP, with the learned potential PET-MAD choosing the steps, 9 runs (80 atoms): 752 to 1,886 s each on 16 vCPUs (AMD EPYC, Intel Xeon).", "rev-vdW-DF2 single point on a slab in VASP, with Bader's charges by critic2, 6 runs (80 atoms): 784 to 4,116 s each on 16 vCPUs (AMD EPYC, Intel Xeon).", "RPBE, BEEF-vdW and r²SCAN+rVV10 single points on a slab in VASP, 5 runs (80 atoms): 6,242 to 9,835 s each on 16 vCPUs (AMD EPYC, Intel Xeon).", "rev-vdW-DF2 test for spin in VASP, 5 runs (80 atoms): 1,394 to 7,025 s each on 16 vCPUs (AMD EPYC, Intel Xeon).", "rev-vdW-DF2 relaxation of a molecule, and its single points in four functionals, in VASP, 2 runs (2 to 4 atoms): 132 to 213 s each on 16 vCPUs (AMD EPYC)."]}